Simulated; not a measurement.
{"formula": "HoPO4", "space_group": "I4_1/amd", "property": "a first look at the mean thermal expansion and, from orthorhombic up, each axis's", "method": {"name": "quasi-harmonic phonons in a learned potential, starting from the crystal as relaxed in r²SCAN", "program": "the learned potential PET-OMat", "settings": {"potential": "PET-OMat"}, "run_in": "PET-OMat", "by_quantity": ["bulk modulus: PET-OMat, Reuss's bound at 300 K, on a structure that the potential relaxed and DFT didn't", "Grüneisen parameter: PET-OMat, quasi-harmonic to first order, on a structure that the potential relaxed and DFT didn't, at 300 K", "heat capacity: PET-OMat, quasi-harmonic to first order, at constant pressure, on a structure that the potential relaxed and DFT didn't, at 300 K", "linear thermal expansion: PET-OMat, quasi-harmonic to first order, on a structure that the potential relaxed and DFT didn't, at 300 K; a mean over directions", "mean linear thermal expansion: PET-OMat, quasi-harmonic to first order, on a structure that the potential relaxed and DFT didn't; a mean over directions"], "in_general": "The potential, not DFT, relaxes the crystal, whose phonons are calculated with it pulled and pushed. Grüneisen's relation gives the expansion, at the volume of 0 K. A potential's phonons can change erratically with strain. Which axis expands most is often wrong. The potential gives the forces and stresses. Our own scripts relax the crystal and take its compliance and force constants by finite differences, phonopy interpolates those, and the scripts sum over the modes.", "caveats": ["This first-order formula was chosen here over the full quasi-harmonic one because it matched measured expansions better, and this crystal may have been among those compared.", "Our PAW files hold the 4f electrons of Ho in the core, as those of a trivalent ion, so its 4f moments and levels are left out unless a method treats that shell by name."]}, "caution": "Some of these results are doubtful; see the notes after them.", "values": {"mean_linear_thermal_expansion_at_300_K_by_a_learned_potential_in_10⁻⁶/K": 4.7, "mean_linear_thermal_expansion_from_300_to_1000_K_by_a_learned_potential_in_10⁻⁶/K": 5.8, "mean_Grüneisen_parameter_at_300_K_by_a_learned_potential": 0.79, "thermal_pressure_coefficient_at_300_K_by_a_learned_potential_in_MPa/K": 1.84, "Reuss_bulk_modulus_at_300_K_by_a_learned_potential_in_GPa": "129.9 (and 135.3 at 0 K without vibrations)", "heat_capacity_at_constant_pressure_at_300_K_by_a_learned_potential_in_J/(K·mol_of_atoms)": 17.1, "thermal_expansion_along_a_at_300_K_by_a_learned_potential_in_10⁻⁶/K": 3.9, "thermal_expansion_along_b_at_300_K_by_a_learned_potential_in_10⁻⁶/K": 3.9, "thermal_expansion_along_c_at_300_K_by_a_learned_potential_in_10⁻⁶/K": 6.2}, "structure": {"origin_choice": 2, "cell": {"a": 6.862, "c": 5.993}, "sites": [["Ho", "4a", 0, 0.75, 0.125], ["P", "4b", 0, 0.25, 0.375], ["O", "16h", 0, 0.0746, 0.2146]], "relaxed_in": "r²SCAN", "starting_structure": "a measured one from the Crystallography Open Database"}, "notes_on_the_results": {"notes": ["Thermal expansion, quasi-harmonic to first order, in the learned potential PET-OMat, which learned PBE. The potential itself relaxed the crystal, to 12.09 Å³ per atom, and every value here is for that structure, which DFT didn't relax. The phonons are on a dense mesh, with the crystal pulled and pushed a little. The axes are those of its cell in I4_1/amd, with a = 6.93 and c = 6.04 Å. The values along them are very unsure: the length of our pulls alone can part two equivalent directions by 10 × 10⁻⁶/K, as it did when hcp Zr was treated as orthorhombic. It leaves out electrons, spins, defects, melting and other changes of phase, and any anharmonicity beyond the modes' shift with strain.", "At 300 K the mean linear coefficient is 4.7 × 10⁻⁶/K: 3.9 across c and 6.2 along c. The mean coefficient is 2.3 at 100 K, 3.8 at 200 K, 5.2 at 400 K, 5.6 at 500 K, 6.0 at 700 K, 6.2 at 1000 K and 6.4 at 1300 K, and averages 5.8 from 300 to 1000 K. The modes and the stiffness are kept as at 0 K, so a real crystal's coefficient usually rises further when hot.", "At 300 K the coefficient is the mean Grüneisen parameter, 0.79, times the heat capacity, 2.32 J/(K cm³), over three times the bulk modulus, 131.6 GPa by Reuss's bound, all at the volume that zero-point motion gives at 0 K. The first two multiply to the thermal pressure coefficient, by which the pressure rises at fixed volume: 1.84 MPa/K.", "The lowest third of the modes, at 152 cm⁻¹ on average and with 47% of their kinetic energy on Ho, have a Grüneisen parameter of 0.82, and add 2.3 × 10⁻⁶/K to the mean coefficient. For the middle third (368 cm⁻¹, 85% on O) those are 0.85 and 1.9, and for the highest (845 cm⁻¹, 71% on O) 0.56 and 0.5.", "If the cell were held, the thermal pressure would grow by 1.66 across c and 2.89 along c, in MPa/K. The compliances that turn that into strain, at the volume of 0 K, are S₁₁ + S₁₂ = 4.47, S₁₃ = −1.22 and S₃₃ = 3.54 per TPa.", "Zero-point motion changes the static crystal's volume by +0.59%, and warming to 300 K by a further +0.25%. That takes the bulk modulus from the static crystal's 135.3 GPa to 129.9. The heat capacity at 300 K is 17.0 J/(K·mol of atoms) at constant volume, and 17.1 at constant pressure."], "on_the_method": {"caveats": ["The phonons are on a dense mesh, with the crystal pulled and pushed a little. The axes are those of its cell in I4_1/amd, with a = 6.93 and c = 6.04 Å. The values along them are very unsure: the length of our pulls alone can part two equivalent directions by 10 × 10⁻⁶/K, as it did when hcp Zr was treated as orthorhombic. It leaves out electrons, spins, defects, melting and other changes of phase, and any anharmonicity beyond the modes' shift with strain."]}}, "run_times": {"this_calculation": ["The learned potential PET-OMat, relaxation (12 atoms): 14 s on 4 vCPUs (AMD EPYC).", "The learned potential PET-OMat, relaxation, and quasi-harmonic phonons in supercells (12-atom unit cell): 71 s on 4 vCPUs (AMD EPYC).", "Together these used 5.7 vCPU-minutes."]}}